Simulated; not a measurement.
{"fragment": "N2O", "formula": "N2O", "covered_by": "(MeCp)*, 3 in the cell, or 1.9 a nm²", "abbreviations": {"MeCp": "methylcyclopentadienyl, C6H7"}, "face": "Rh(111)", "about": "Part of a network of reactions for the thermal atomic layer deposition of Rh on itself. The slab was cut from the crystal at rev-vdW-DF2's lattice (a = 3.811 Å), and is 6.6 Å thick, with its lowest 50% of atoms held. In rev-vdW-DF2's tests of this slab with Cl, CO and an adatom, a finer k-mesh than the energies' moved an energy of adsorption by up to 0.01 eV (0.6%), a wider cell (where the site was the same) by 0.04 eV (2.1%), and more held layers by 0.06 eV (3.0%), where the percentages are of those energies' mean size. The clean slab has no moment in rev-vdW-DF2, but r²SCAN+rVV10 has a magnetic state that is 3 meV an atom lower, which isn't used.", "method": "Plane-wave PAW DFT in our DFT code. rev-vdW-DF2 made the structures and vibrations, from starts that learned potentials proposed, and r²SCAN+rVV10, optB88-vdW and RPBE are single points on those structures. optB88-vdW is close kin to rev-vdW-DF2, so their agreement shows little. RPBE has no dispersion, so it binds large fragments too weakly, to the slab and to each other. A star marks what is adsorbed. Energies are electronic, with no zero-point energy unless they say so. PET-MAD ran with D3 dispersion. The slab is Rh100, with its lowest 50 atoms held, in a cell of 1.57 nm² by 25 Å, with a dipole correction. Its k-mesh is 2×2 shifted for structures and 3×3 for energies, which are extrapolated from a Gaussian smearing of 0.2 eV. Each energy had a search for lower electronic states. rev-vdW-DF2's also tested for a magnet, and the other methods have spin only where it found one. In a bond or a structure the slab's atoms are marked (s) and the layer's (l), and z is from the slab's highest atom under the layer alone. Atoms count as bonded within 1.22 times the sum of their covalent radii plus 0.1 Å, and hollows of different stacking aren't told apart. Wavenumbers are with the slab held still, so by the reduced mass the stretch of a bond to one of its atoms is too low, by up to about half where that atom is much the lighter. The layer is held still too, so the stretch of a heavy atom's bond to one of its light atoms can be several times too low. The layer's copies are spectators, and whatever the equation names is added to them. Every structure has that same count, which stay whole on the slab but are arranged anew, and its energy is taken against the layer alone, as its own search arranged it, which needn't be the lowest way. What is added can squeeze the spectators into the rest of a small cell, which can cost more than on a wide face at this coverage. Only a metal atom that is added, bare or in a complex, may bond to spectators, and not if one of its ligands is their like. Any other bond to one counts as another species, and so as another step. Whether such a layer would form, or last at a process's temperature, isn't tested here.", "the_layer_alone_in_rev-vdW-DF2": {"copies_by_their_bonds": {"C to 1 Rh (×5)": 3}}, "known_errors": ["Against 9 binding energies of H, O and small molecules on Ru, Rh and Ir, derived from measurements, the mean absolute error was 0.33 eV (29% of the mean size) in rev-vdW-DF2, 0.49 (43%) in r²SCAN+rVV10, 0.33 (29%) in optB88-vdW and 0.29 (25%) in RPBE. In rev-vdW-DF2, all of them were too strong. RPBE's error is mostly that of NH₃ and two alkanes, which it binds too weakly or not at all. In rev-vdW-DF2, 7 differences between them of over 0.2 eV (0.61 on average) were 25% off, and 100% had the right sign. So rev-vdW-DF2 missed our pass mark (0.2 eV and 25%, with differences under 50% off and 85% right in sign). Trends between faces are barely tested. No measured case had a halogen, a precursor or a large ligand, or was on Mo or a compound.", "That check is of clean faces. Among spectators only two values were checked, water's binding among O on Ru and CO's barrier to burning among O on Rh (with 0.44 of a layer, against the measured 0.5), and the mean absolute error was 0.18 eV (20% of the mean size) in rev-vdW-DF2, 0.33 (37%) in r²SCAN+rVV10, 0.18 (21%) in optB88-vdW and 0.27 (30%) in RPBE. These are too few for a pass.", "A lower arrangement may exist. A fragment that is no step's reactant has seldom had such a start.", "Of 161 random states and tops on covered faces, a search twice as long from another seed found one lower by over 0.1 eV for 29 (18%), by 1.12 eV at most, and only a higher one for 25. It found one for 1 of the 2 that had none.", "In 14 random cases with no spin in the narrower cells, VASP's r²SCAN+rVV10 gave the saddles' heights over their two ends within 0.008 eV of this program's on average (1.0% of their mean size), and 0.04 eV at worst."], "search": "The learned potential PET-MAD relaxed 56 starts, and then 32 changes to the lowest. The starts brought the free molecule down onto the layer or into a hole in it, or took its poses from the clean face, so a lower form may lie behind a barrier. Some were set aside, as it broke up (1 start). Another learned potential relaxed the lowest again. DFT relaxed 5 of the proposed structures.", "reaction": "N2O(g) → N2O*", "its_energy_eV": {"covered": {"rev-vdW-DF2": -0.83, "r²SCAN+rVV10": -1.02, "optB88-vdW": -0.92, "RPBE": 0.16, "range": "1.18 eV, 161% of their mean size (0.19 eV without RPBE)", "signs": "differ, but only by RPBE's"}, "clean": {"rev-vdW-DF2": -0.6, "r²SCAN+rVV10": -0.79, "optB88-vdW": -0.57, "RPBE": 0.22}}, "rise_from_the_clean_face_eV": {"rev-vdW-DF2": -0.23, "r²SCAN+rVV10": -0.22, "optB88-vdW": -0.35, "RPBE": -0.07, "range": "0.28 eV, 129% of their mean size (0.13 eV without RPBE)", "signs": "agree"}, "entrance": "PET-MAD pressed the molecule through the layer onto the slab and lifted it off in several ways, and DFT relaxed only the highest point of the lowest one or two, with the height of its centre held and springs that keep its bonds from stretching far, which can raise it. A point whose layer then moved by over 0.8 Å is passed over, so the easiest way in may be lower. It lay 4.5 Å from the slab, and at -0.14 eV against the free molecule in rev-vdW-DF2. So no clear barrier over the gas was seen, but the potential may hide one further in. The layer moved by up to 0.3 Å in that relaxation, so a point further in may lie higher.", "in_rev-vdW-DF2": {"bonded": "N to 1 Rh; O to 1 Rh", "bonded_on_the_clean_face": "N to 2 Rh; N to 1 Rh", "bonds_to_the_slab_Å": {"N1–Rh(s)": [2.0], "O3–Rh(s)": [2.06]}, "own_bonds_Å": {"N1–N2": 1.21, "N2–O3": 1.35}, "bader_charge_e": -0.78, "bader_charges_e": {"N1": -0.32, "N2": 0.11, "O3": -0.57}, "work_function_eV": {"the_layer_alone": 3.85, "with_it": 4.15}, "wavenumbers_cm-1": "108 142 153 322 386 395 642 757 1502", "to_the_nearest_spectators_Å": ["O3–H(l) 2.45", "N1–H(l) 2.51", "O3–H(l) 2.66"], "structure_Å": "N1 0.00 0.00 1.88; N2 -1.05 -0.02 2.49; O3 -2.27 -0.09 1.93; Rh(s) 0.29 -0.06 -0.10; Rh(s) -2.40 -0.07 -0.13; H(l) -3.69 -2.02 2.42; H(l) 2.17 1.19 2.27; H(l) -3.56 2.21 2.28"}, "notes": ["Some of the clean face's values are from a cell of another width."], "run_times": ["a search for a fragment's layers with the learned potential PET-MAD (191 atoms): 3,828 s on 16 vCPUs (AMD EPYC).", "anneals by molecular dynamics, and relaxations with a learned potential, and not DFT (139 atoms): 109 s on one shared H100.", "relaxations with a learned potential, and not DFT, 2 runs (139 to 142 atoms): 1 to 2 s each on one shared H100.", "rev-vdW-DF2 relaxation of a slab in our DFT code, 10 runs (139 to 142 atoms): 201 to 723 s each on 16 vCPUs (AMD EPYC, Intel Xeon).", "a run of our DFT code that needed more memory (139 atoms): 1,418 s on 16 vCPUs (AMD EPYC).", "rev-vdW-DF2 single point on a slab in our DFT code, with a search for lower electronic states (139 atoms): 635 s on 32 vCPUs (AMD EPYC).", "a search for a fragment's poses with the learned potential PET-MAD (103 atoms): 685 s on 16 vCPUs (AMD EPYC).", "a search for a fragment's poses among spectators with the learned potential PET-MAD (142 atoms): 1,117 s on 16 vCPUs (Intel Xeon).", "rev-vdW-DF2 single point on a slab in our DFT code, with a search for lower electronic states, 5 runs (139 to 142 atoms): 63 to 1,276 s each on 16 vCPUs (AMD EPYC, Intel Xeon).", "r²SCAN+rVV10 single point on a slab in our DFT code, with a search for lower electronic states, 4 runs (139 to 142 atoms): 436 to 1,544 s each on 16 vCPUs (AMD EPYC, Intel Xeon).", "optB88-vdW single point on a slab in our DFT code, with a search for lower electronic states, 4 runs (139 to 142 atoms): 104 to 456 s each on 16 vCPUs (AMD EPYC, Intel Xeon).", "RPBE single point on a slab in our DFT code, with a search for lower electronic states, 4 runs (139 to 142 atoms): 102 to 126 s each on 16 vCPUs (AMD EPYC).", "rev-vdW-DF2 force constants of an adsorbate by finite differences in our DFT code (142 atoms): 828 s on 16 vCPUs (AMD EPYC).", "rev-vdW-DF2 relaxation with a molecule's height held in our DFT code, with the learned potential PET-MAD choosing the steps, 2 runs (142 atoms): 513 to 1,078 s each on 16 vCPUs (Intel Xeon)."]}